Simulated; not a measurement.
{"material": "amorphous Sr₀.₇Y₀.₃O₁.₁₅ on GaN", "family": "amorphous insulators on GaN and silicon carbide", "design": {"channel": "GaN", "host": "Sr", "guest": "Y", "share": 0.3, "nitrogen": 0}, "what": "one cell of amorphous Sr₀.₇Y₀.₃O₁.₁₅", "formula": "Sr33Y14O54", "method": "Quenched from the melt with the learned potential PET-MAD, which also gave the vibrations, and relaxed with its cell in r²SCAN (our DFT code). The gap with vibrations is from one snapshot, so its difference from the gap at rest is noisy. A gap is at Γ. It passes over one filled level for every 20 anions, and up to as many empty ones that are spread over fewer than ten atoms. Our DFT code is version 0.2.0, and VASP is version 6.6.1, in our patched build r10. PET-MAD gives forces in two ways, as the gradient of its energy and by a quicker direct prediction, which needn't agree with it. This cell was quenched with the gradient, and the glasses in the method's own check against measurements with the direct forces. The optical permittivity is from r²SCAN in VASP.", "check_against_measurements": {"summary": "Barriers for holes were compared with 18 photoemission values from three groups, mostly of simple oxides on GaN. A change of insulator within one group's values was 0.63 eV off, against 1.03 eV for predicting no change, but among the metal oxides alone it was hardly better than predicting no change. Barriers for electrons failed the same check (1.6 eV off, no better than no change), and oxynitrides, the interface's own dipole and the other properties are unchecked.", "properties": {"barrier for holes": {"bar": "missed, with an error in a change of 0.63 eV, where 0.5 was allowed and predicting no change gives 1.03", "least_change_taken_as_resolved": "0.65 eV"}}, "failed": {"barrier for electrons": "an error in a change of 1.63 eV, against a bar of 0.50 and 1.60 for predicting no change"}}, "known_limit": "Against 12 measured cases on GaN and SiC, ten of this method's conduction edges were within about 0.8 eV, as often high as low. MgO's was about 3 eV too low, and that of an oxide of Al and Ti 1.5 eV too high. So a change in the barrier for electrons between insulators was no better than predicting none.", "caveats": ["By our own rule, a cell is partly crystallised if its cations' strongest Bragg peak is over half a perfect crystal's. Glassy ones have 0.15 to 0.4 of it, and some lie between.", "The hybrid's gaps of these glasses can miss those of real films by about 2 eV either way. Silica's is 9.9 eV against a measured 8.9 (Afanas'ev and Stesmans, 2000), and MgO's barriers on GaN are 2.3 eV for holes and 0.1 for electrons, against a measured 1.2 and 2.8 (Supardan and colleagues, 2019)."], "quench_ps": 13.8, "partly_crystallised": false, "density_g_cm3": 4.334, "optical_permittivity_zz": 3.332, "gap_ev": {"r2scan": 2.767, "hse06": 3.702, "dielectric_dependent_pbe0": 4.839, "dielectric_dependent_pbe0_with_vibrations": 4.867}, "cations": {"Sr": {"anions_around": 5.273, "median_bond_angstrom": 2.509}, "Y": {"anions_around": 5.214, "median_bond_angstrom": 2.252}}, "largest_force_left_ev_angstrom": 0.058, "structure_from_learned_potential": {"lattice_angstrom": [[12.44, 0.0, 0.0], [0.0, 12.44, 0.0], [0.0, 0.0, 12.44]], "sites_fractional": [["O", 0.0093, 0.7711, 0.2936], ["O", 0.1033, 0.6599, 0.51], ["O", 0.8365, 0.3248, 0.5122], ["O", 0.0053, 0.9996, 0.8446], ["Sr", 0.8496, 0.7259, 0.9328], ["O", 0.3352, 0.4048, 0.8877], ["O", 0.0248, 0.7865, 0.7966], ["O", 0.0438, 0.0292, 0.0948], ["O", 0.7743, 0.8235, 0.7782], ["Sr", 0.4777, 0.3838, 0.0239], ["Sr", 0.5856, 0.293, 0.2801], ["O", 0.2419, 0.0864, 0.2724], ["O", 0.5909, 0.6418, 0.219], ["Sr", 0.2212, 0.3421, 0.7353], ["Y", 0.5081, 0.7284, 0.0822], ["O", 0.666, 0.3388, 0.1067], ["Sr", 0.5442, 0.7282, 0.3833], ["O", 0.8813, 0.5639, 0.5506], ["Y", 0.944, 0.9183, 0.21], ["Y", 0.8141, 0.2484, 0.1622], ["Sr", 0.745, 0.6584, 0.6699], ["Y", 0.0847, 0.1405, 0.22], ["Y", 0.935, 0.695, 0.4432], ["Sr", 0.949, 0.1394, 0.9514], ["O", 0.9551, 0.822, 0.0612], ["Sr", 0.7652, 0.4788, 0.0082], ["Sr", 0.4213, 0.9554, 0.5914], ["Y", 0.4201, 0.2273, 0.5822], ["O", 0.8968, 0.3348, 0.0253], ["O", 0.5409, 0.1312, 0.6601], ["Sr", 0.9651, 0.1695, 0.6656], ["O", 0.5686, 0.0593, 0.9597], ["O", 0.5691, 0.342, 0.8527], ["Sr", 0.9637, 0.3902, 0.8467], ["Sr", 0.1999, 0.7278, 0.3539], ["O", 0.3044, 0.6121, 0.7739], ["Sr", 0.011, 0.4095, 0.5018], ["Sr", 0.6067, 0.1034, 0.4487], ["Sr", 0.3067, 0.7985, 0.8459], ["Y", 0.8888, 0.1789, 0.4144], ["O", 0.2769, 0.9169, 0.7034], ["Sr", 0.6943, 0.2116, 0.9349], ["O", 0.4672, 0.8641, 0.1816], ["O", 0.0921, 0.2207, 0.822], ["Sr", 0.0474, 0.6661, 0.1225], ["Sr", 0.248, 0.5665, 0.5974], ["Sr", 0.0427, 0.4138, 0.1503], ["Sr", 0.2118, 0.2759, 0.9735], ["O", 0.3803, 0.2082, 0.0416], ["O", 0.9576, 0.2711, 0.2621], ["O", 0.1703, 0.5571, 0.2299], ["O", 0.4655, 0.825, 0.9392], ["O", 0.1136, 0.4602, 0.9685], ["O", 0.7369, 0.1713, 0.3063], ["O", 0.7765, 0.8865, 0.2498], ["O", 0.7954, 0.1073, 0.0711], ["O", 0.9886, 0.0419, 0.3353], ["O", 0.268, 0.8779, 0.4554], ["O", 0.0662, 0.0067, 0.6336], ["O", 0.9059, 0.8087, 0.5669], ["Sr", 0.4723, 0.4837, 0.7565], ["Sr", 0.4583, 0.1739, 0.8431], ["O", 0.5635, 0.301, 0.4819], ["O", 0.7942, 0.0847, 0.5368], ["Sr", 0.4697, 0.4675, 0.4662], ["O", 0.5969, 0.5579, 0.5837], ["Y", 0.2518, 0.5615, 0.9391], ["Y", 0.3428, 0.2169, 0.212], ["Y", 0.1814, 0.0524, 0.7715], ["O", 0.3754, 0.1053, 0.4776], ["Y", 0.7533, 0.7093, 0.203], ["Y", 0.3389, 0.5331, 0.228], ["O", 0.8315, 0.2271, 0.7975], ["O", 0.8625, 0.5931, 0.1236], ["O", 0.6805, 0.7615, 0.0377], ["O", 0.3629, 0.4037, 0.608], ["O", 0.2359, 0.9803, 0.9244], ["O", 0.7604, 0.6891, 0.3873], ["O", 0.179, 0.2785, 0.1582], ["Sr", 0.7701, 0.9028, 0.4502], ["Sr", 0.7371, 0.4836, 0.4646], ["O", 0.4109, 0.3786, 0.2581], ["O", 0.8451, 0.5592, 0.8279], ["Y", 0.9237, 0.9026, 0.7214], ["O", 0.3703, 0.6156, 0.3806], ["Sr", 0.6488, 0.0153, 0.1656], ["O", 0.3082, 0.1706, 0.7166], ["Sr", 0.6331, 0.8948, 0.8925], ["Sr", 0.9967, 0.6178, 0.7041], ["Sr", 0.1439, 0.8372, 0.597], ["Sr", 0.7071, 0.2464, 0.6462], ["O", 0.4963, 0.1248, 0.2525], ["O", 0.3923, 0.5751, 0.0629], ["O", 0.0905, 0.4579, 0.6693], ["O", 0.5667, 0.9097, 0.4527], ["Sr", 0.1686, 0.0705, 0.4651], ["Y", 0.0831, 0.8892, 0.9609], ["O", 0.0499, 0.222, 0.4985], ["Sr", 0.3913, 0.9698, 0.3288], ["Sr", 0.397, 0.9929, 0.0391], ["O", 0.1789, 0.7279, 0.9844]]}, "structure_after_r2scan": {"lattice_angstrom": [[12.335, -0.551, 0.145], [-0.551, 12.558, -0.177], [0.145, -0.177, 12.397]], "sites_fractional": [["O", 0.0132, 0.7547, 0.2913], ["O", 0.1001, 0.6564, 0.5102], ["O", 0.8304, 0.2978, 0.5342], ["O", 0.9957, 0.9966, 0.8449], ["Sr", 0.8207, 0.7057, 0.9469], ["O", 0.3383, 0.4109, 0.8711], ["O", 0.0469, 0.7995, 0.7697], ["O", 0.0321, 0.0103, 0.0972], ["O", 0.7769, 0.817, 0.7908], ["Sr", 0.4765, 0.3995, 0.0252], ["Sr", 0.5641, 0.2599, 0.2756], ["O", 0.2242, 0.1035, 0.2943], ["O", 0.5356, 0.6346, 0.2402], ["Sr", 0.2246, 0.3413, 0.713], ["Y", 0.4919, 0.7366, 0.0858], ["O", 0.6738, 0.3174, 0.1231], ["Sr", 0.484, 0.7773, 0.3769], ["O", 0.8857, 0.5479, 0.5582], ["Y", 0.9397, 0.8842, 0.2071], ["Y", 0.8085, 0.2285, 0.1727], ["Sr", 0.7602, 0.6537, 0.6701], ["Y", 0.07, 0.1233, 0.2264], ["Y", 0.929, 0.6756, 0.441], ["Sr", 0.9459, 0.1286, 0.9636], ["O", 0.9577, 0.7973, 0.0515], ["Sr", 0.7706, 0.441, 0.0012], ["Sr", 0.4275, 0.9793, 0.58], ["Y", 0.4419, 0.2682, 0.5569], ["O", 0.9091, 0.3159, 0.0448], ["O", 0.5639, 0.2262, 0.6606], ["Sr", 0.9435, 0.1678, 0.6769], ["O", 0.5483, 0.0643, 0.8894], ["O", 0.5989, 0.3712, 0.8778], ["Sr", 0.9803, 0.3882, 0.8574], ["Sr", 0.1963, 0.7123, 0.3477], ["O", 0.3239, 0.6263, 0.7688], ["Sr", 0.0091, 0.4089, 0.5165], ["Sr", 0.6565, 0.1356, 0.5131], ["Sr", 0.3112, 0.8136, 0.8356], ["Y", 0.8979, 0.1677, 0.4238], ["O", 0.2808, 0.9303, 0.6928], ["Sr", 0.68, 0.199, 0.9442], ["O", 0.4685, 0.8614, 0.2078], ["O", 0.0947, 0.2185, 0.8181], ["Sr", 0.0439, 0.6459, 0.1055], ["Sr", 0.2596, 0.5783, 0.587], ["Sr", 0.0556, 0.3981, 0.1637], ["Sr", 0.2081, 0.2887, 0.9622], ["O", 0.3735, 0.2208, 0.0145], ["O", 0.957, 0.2567, 0.275], ["O", 0.1829, 0.5575, 0.2236], ["O", 0.464, 0.8353, 0.9513], ["O", 0.118, 0.4669, 0.9817], ["O", 0.7278, 0.157, 0.3239], ["O", 0.7702, 0.844, 0.2585], ["O", 0.7667, 0.0863, 0.0719], ["O", 0.9537, 0.0224, 0.3308], ["O", 0.3101, 0.8597, 0.4499], ["O", 0.0706, 0.0087, 0.628], ["O", 0.889, 0.7905, 0.5629], ["Sr", 0.4753, 0.5049, 0.7572], ["Sr", 0.4523, 0.2055, 0.8212], ["O", 0.5654, 0.3437, 0.4463], ["O", 0.8241, 0.0594, 0.5554], ["Sr", 0.5073, 0.5161, 0.4616], ["O", 0.6214, 0.5259, 0.6188], ["Y", 0.2595, 0.5703, 0.9335], ["Y", 0.3263, 0.2178, 0.1861], ["Y", 0.1779, 0.0548, 0.7663], ["O", 0.411, 0.1256, 0.4612], ["Y", 0.7201, 0.6734, 0.2146], ["Y", 0.3573, 0.5367, 0.2338], ["O", 0.8314, 0.2493, 0.8184], ["O", 0.831, 0.5896, 0.1088], ["O", 0.6624, 0.7523, 0.0504], ["O", 0.3732, 0.4259, 0.5948], ["O", 0.2315, 0.9832, 0.9164], ["O", 0.7667, 0.6195, 0.3741], ["O", 0.1631, 0.2551, 0.142], ["Sr", 0.7831, 0.9033, 0.4513], ["Sr", 0.7433, 0.4451, 0.4625], ["O", 0.4059, 0.3751, 0.2254], ["O", 0.8492, 0.5412, 0.8249], ["Y", 0.9261, 0.8972, 0.7131], ["O", 0.3543, 0.6088, 0.4031], ["Sr", 0.6479, 0.9864, 0.2182], ["O", 0.3049, 0.1755, 0.6769], ["Sr", 0.6453, 0.9048, 0.9076], ["Sr", 0.0065, 0.6162, 0.7094], ["Sr", 0.1505, 0.8444, 0.5815], ["Sr", 0.7192, 0.3602, 0.7149], ["O", 0.4625, 0.1104, 0.1918], ["O", 0.3889, 0.578, 0.0575], ["O", 0.0937, 0.4586, 0.6806], ["O", 0.5869, 0.9372, 0.4549], ["Sr", 0.1898, 0.1122, 0.4943], ["Y", 0.0782, 0.8815, 0.9476], ["O", 0.0524, 0.2272, 0.5091], ["Sr", 0.372, 0.994, 0.3174], ["Sr", 0.4062, 0.0145, 0.018], ["O", 0.1775, 0.7242, 0.9675]]}, "run_times": ["r²SCAN and HSE06 on the channel's crystal in our DFT code (4 atoms): 11 s on 16 vCPUs (Intel Xeon).", "melt and quench of the insulator on the channel with PET-MAD, 10 runs (278 atoms): 696 to 3,234 s each on 16 vCPUs (AMD EPYC, Intel Xeon).", "r²SCAN relaxation of the stack in our DFT code, 10 runs (368 atoms): 458 to 1,152 s each on 16 vCPUs (Intel Xeon).", "melt, quench and vibrations of the glass with PET-MAD, on its energy's gradient, 6 runs (101 atoms): 2,826 to 2,893 s each on 4 vCPUs (AMD EPYC).", "r²SCAN relaxation of the glass in our DFT code, 6 runs (101 atoms): 146 to 767 s each on 16 vCPUs (AMD EPYC, Intel Xeon).", "levels of the glass in our DFT code, once with HSE06 and twice with dielectric-dependent PBE0, 6 runs (101 atoms): 266 to 1,046 s each on 16 vCPUs (AMD EPYC, Intel Xeon)."]}